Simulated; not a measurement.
{"reaction": "Al(hfac)3 + H2O → Al(OH)(hfac)2 + Hhfac", "what": "Exchange of hfac in tris(hexafluoroacetylacetonato)aluminium with H2O, in the gas", "ligands": {"hfac": "hexafluoroacetylacetonato", "OH": "hydroxo"}, "about": "Each species is calculated as one uncharged molecule in vacuum, in its lowest form found, whatever its form in a real solid, liquid or vapour. Molecules are chosen to fill series, and some have never been made.", "series": ["Exchange of hfac in M(hfac)3 with H2O, in the gas", "Exchange of X in AlX3 with H2O, in the gas"], "method": {"program": "The DFT code, in Gaussian basis sets, with all electrons and scalar relativity (X2C).", "structures": "Shapes, conformers and spins were searched with the learned potential OrbMol-v2. The lowest few of each spin were then relaxed in PBE0-D3(BJ), which also gave the harmonic vibrations. That used x2c-TZVPPall on C and H, and the energies' basis on other atoms.", "energies": "Single points on those structures, each with a search for lower electronic states, in x2c-TZVPPall (quadruple zeta from K on) with added diffuse functions, and with no counterpoise correction. Open shells are unrestricted, and so is a singlet where that lowers it. Each species has the spin that is lowest in ωB97M-V, which is the main method. ωB97M(2) is a double hybrid.", "thermal_terms": "An ideal gas at 1 bar, of rigid rotors with PBE0-D3(BJ)'s unscaled harmonic vibrations. The entropy of modes under about 100 cm⁻¹ is damped by Grimme's formula. Only one conformer counts, so entropies and free energies of floppy molecules are rough. All the methods share these terms, and the spin–orbit shift.", "charges_and_bond_orders": "Intrinsic charges and spin populations come from the DFT code's own form of intrinsic atomic orbitals, and bond orders are Wiberg–Mayer indices in similar orbitals.", "spin_orbit_coupling": "Only degenerate radicals' first-order lowering is counted, from their PBE0 orbitals, or for a free atom from the DFT code's built-in PBE atom."}, "check_against_measurements": "This reaction counts as unchecked, as the check had too few cases like it. On 30 measured exchange enthalpies (nearly all the mean, per ligand, of replacing all of a centre's halides, methyls or hydrides with HF or water), ωB97M-V is off by a mean of 5 kJ/mol (11%), and passes the marks that were set beforehand.", "check_of_the_search": "Of 139 random reactions that were searched again, with 2.5 times the effort and other random starts, 0 of 263 species and 2 of 32 saddles came out over 4 kJ/mol lower. The largest fall in a barrier was 41 kJ/mol (13%). The reaction enthalpies moved by a mean of 0.1 kJ/mol (0.04%). That leaves out 1 whose repeat hadn't ended.", "products_less_reactants": {"enthalpy_at_298_K_kJ_per_mol": {"ωB97M-V": 109.0, "PBE0-D3(BJ)": 101.7, "r²SCAN-D4": 108.3, "ωB97M(2)": 107.0}, "agreement": "The 4 values agree on its sign. They span 7 kJ/mol, or 7% of ωB97M-V's.", "its_parts_kJ_per_mol": {"ωB97M-V electronic energy": 109.0, "spin–orbit shift": 0.0, "PBE0-D3(BJ) zero-point energy": 4.9, "heating to 298 K": -5.0}, "PBE0-D3(BJ)_entropy_at_298_K_J_per_mol_K": 77, "ωB97M-V_Gibbs_energy_at_1_bar_kJ_per_mol": {"298 K": 86, "500 K": 69, "700 K": 51}, "D3(BJ)_dispersion's_part_of_PBE0's_value_kJ_per_mol": 17.5}, "barrier": {"path": "One step, in the reactant's spin, in which one molecule of the co-reactant binds to the centre, and passes a hydrogen to the leaving ligand's donor atom. No other mechanism was searched, and one may be faster. Any complex of the two reactants isn't calculated here. Where a Lewis acid meets a base such as NH3 or H2O, the barrier from their complex can be higher by 100 kJ/mol or more.", "search": "It's the lowest found in 32 tries with the learned potential OrbMol-v2, refined in PBE0-D3(BJ). It was followed downhill to both sides in PBE0-D3(BJ) too.", "check_against_measurements": "This kind of step is unchecked, as the check had no such case. A check on 9 measured activation energies (of β-hydride elimination from alkyls of B, Al and Ga, and of the decay of SiH4, Si2H6 and GeH4) missed its marks, as only 5 gave a saddle in PBE0. With ωB97M-V added for such saddles, 9 of the same cases give one, and ωB97M-V is off by a mean of 10 kJ/mol (6.3%), and most on Si2H6, whose saddle lies under its products. Its changes between like molecules are 83% off, and too few are clear for a verdict.", "notes": ["In enthalpy the saddle lies below the separate products, so parting those takes more than this barrier."], "from_the_separate_reactants_to_the_saddle_without_tunnelling": {"enthalpy_at_298_K_kJ_per_mol": {"ωB97M-V": 88.6, "PBE0-D3(BJ)": 88.4, "r²SCAN-D4": 87.0, "ωB97M(2)": 91.3}, "agreement": "The 4 values agree on its sign. They span 4 kJ/mol, or 5% of ωB97M-V's.", "its_parts_kJ_per_mol": {"ωB97M-V electronic energy": 94.6, "spin–orbit shift": 0.0, "PBE0-D3(BJ) zero-point energy": -2.1, "heating to 298 K": -3.8}, "PBE0-D3(BJ)_entropy_at_298_K_J_per_mol_K": -131, "ωB97M-V_Gibbs_energy_at_1_bar_kJ_per_mol": {"298 K": 128, "500 K": 157, "700 K": 186}, "D3(BJ)_dispersion's_part_of_PBE0's_value_kJ_per_mol": -6.5}, "saddle_in_PBE0-D3(BJ)": {"imaginary_wavenumber_cm⁻¹": 482, "breaking": [{"bond": "O–H", "length_Å": 1.394, "order": 0.26}, {"bond": "Al–O", "length_Å": 2.244, "order": 0.2}], "forming": [{"bond": "O–H", "length_Å": 1.096, "order": 0.51}, {"bond": "Al–O", "length_Å": 1.787, "order": 0.53}], "moving_hydrogen's_intrinsic_charge_e": 0.41, "centre's_intrinsic_charge_e": 1.36, "atoms_Å": "Al 0.000 0.000 0.000; F 1.927 -0.750 4.020; C 1.406 -1.852 3.492; F 2.220 -2.870 3.758; F 0.235 -2.089 4.080; C 1.194 -1.665 1.983; O 0.475 -0.678 1.692; C 1.762 -2.560 1.089; C 1.491 -2.406 -0.261; C 2.089 -3.384 -1.281; F 2.939 -2.729 -2.073; F 2.753 -4.375 -0.689; F 1.133 -3.910 -2.035; O 0.782 -1.508 -0.781; H 2.372 -3.375 1.438; F -1.202 -3.766 0.150; C -2.339 -3.311 -0.402; F -2.092 -3.055 -1.683; F -3.237 -4.287 -0.335; C -2.792 -2.056 0.328; O -1.974 -1.060 0.131; C -3.911 -2.069 1.078; C -4.337 -0.922 1.846; C -5.663 -1.119 2.620; F -5.552 -2.150 3.470; F -6.656 -1.405 1.769; F -5.995 -0.043 3.308; O -3.755 0.134 1.935; H -4.498 -2.973 1.111; F -0.031 2.298 -4.658; C -0.668 1.435 -3.867; F -1.904 1.882 -3.673; F -0.734 0.265 -4.495; C 0.043 1.260 -2.516; O -0.528 0.460 -1.746; C 1.220 1.966 -2.262; C 1.869 1.801 -1.052; C 3.174 2.558 -0.778; F 3.029 3.340 0.289; F 4.154 1.690 -0.532; F 3.539 3.319 -1.807; O 1.509 1.063 -0.094; H 1.625 2.628 -3.007; O -1.268 1.056 0.685; H -2.086 -0.067 0.582; H -1.237 1.351 1.594"}}, "rates": {"method": "Transition-state theory for this one path, with no tunnelling or recrossing, for a free precursor molecule in 100 Pa of the co-reactant. It's capped where the step or its reverse would outrun the collisions of hard spheres 5 Å across. Where the two bind by over about 90 kJ/mol, most of the precursor can be held as their complex, and reacts more slowly than this. It's the forward rate alone, in the high-pressure limit, so a small molecule at a reactor's pressure can be far slower, and a surface far faster. The rates aren't checked against measurements, and an error of 10 kJ/mol changes one 8-fold at 300 °C. The methods share their entropies, whose error can be tenfold too, and isn't in the spread.", "200 °C": {"log10_of_the_rate_per_s": {"ωB97M-V": -6.9, "PBE0-D3(BJ)": -6.8, "r²SCAN-D4": -6.7, "ωB97M(2)": -7.2}, "spread_across_methods_in_powers_of_ten": 0.5, "in_ωB97M-V": {"set_by": "the saddle", "ΔH_kJ_per_mol": 89, "log10_of_the_prefactor_of_exp(−ΔH/RT)_per_s": 2.9}}, "300 °C": {"log10_of_the_rate_per_s": {"ωB97M-V": -5.2, "PBE0-D3(BJ)": -5.1, "r²SCAN-D4": -5.0, "ωB97M(2)": -5.4}, "spread_across_methods_in_powers_of_ten": 0.4, "in_ωB97M-V": {"set_by": "the saddle", "ΔH_kJ_per_mol": 89, "log10_of_the_prefactor_of_exp(−ΔH/RT)_per_s": 3.0}}, "400 °C": {"log10_of_the_rate_per_s": {"ωB97M-V": -4.0, "PBE0-D3(BJ)": -3.9, "r²SCAN-D4": -3.8, "ωB97M(2)": -4.2}, "spread_across_methods_in_powers_of_ten": 0.3, "in_ωB97M-V": {"set_by": "the saddle", "ΔH_kJ_per_mol": 90, "log10_of_the_prefactor_of_exp(−ΔH/RT)_per_s": 3.0}}}, "species": [{"species": "Al(hfac)3", "name": "tris(hexafluoroacetylacetonato)aluminium", "formula": "C15H3AlF18O6", "spin": "singlet", "starts_relaxed": {"by the learned potential": 32, "by DFT, until clearly higher": 2}, "in_PBE0-D3(BJ)": {"bonds_to_the_centre": [{"ligand": "hfac", "count": 3, "binds": "by 2 of its 2 possible donor atoms", "distances_Å": {"Al–O": [1.881, 1.883]}, "sum_of_those_bonds'_orders": 0.83, "ligand's_intrinsic_charge_e": -0.44}], "angles_degrees": {"O–Al–O": [89, 90, 180]}, "centre's_charge_e": {"intrinsic": 1.32, "Bader": 2.6}, "dipole_moment_D": 0.06, "highest_filled_level_eV": -8.38, "orbital_gap_eV": 4.88, "zero_point_energy_kJ_per_mol": 540.5, "entropy_at_298_K_J_per_mol_K": 923, "strongest_harmonic_infrared_bands_[cm⁻¹,km/mol]": [[1204, 728], [1246, 1674], [1281, 1586], [1610, 742], [1708, 1365]], "atoms_Å": "Al 0.000 0.000 0.000; F 3.061 -3.059 -1.468; C 3.570 -2.039 -0.784; F 4.578 -2.495 -0.043; F 4.060 -1.154 -1.651; C 2.478 -1.378 0.068; O 1.514 -0.940 -0.604; C 2.627 -1.313 1.447; C 1.637 -0.706 2.208; C 1.776 -0.655 3.735; F 0.741 -1.272 4.302; F 2.893 -1.244 4.158; F 1.790 0.609 4.148; O 0.586 -0.170 1.781; H 3.497 -1.734 1.920; F -1.695 -3.971 1.380; C -2.520 -3.290 0.587; F -2.450 -3.806 -0.636; F -3.762 -3.457 1.040; C -2.109 -1.811 0.559; O -0.942 -1.622 0.141; C -3.009 -0.840 0.979; C -2.625 0.494 0.956; C -3.621 1.579 1.387; F -4.794 1.067 1.755; F -3.834 2.420 0.375; F -3.129 2.270 2.410; O -1.510 0.947 0.605; H -3.994 -1.118 1.311; F -0.849 1.968 -4.753; C -1.076 0.943 -3.933; F -2.392 0.838 -3.755; F -0.643 -0.167 -4.524; C -0.382 1.122 -2.576; O -0.588 0.177 -1.778; C 0.383 2.257 -2.340; C 1.003 2.412 -1.108; C 1.876 3.647 -0.845; F 1.392 4.335 0.185; F 3.117 3.266 -0.550; F 1.929 4.457 -1.900; O 0.941 1.625 -0.133; H 0.498 3.004 -3.106"}}, {"species": "H2O", "name": "water", "formula": "H2O", "smiles": "O", "spin": "singlet"}, {"species": "Al(OH)(hfac)2", "name": "bis(hexafluoroacetylacetonato)(hydroxo)aluminium", "formula": "C10H3AlF12O5", "spin": "singlet", "starts_relaxed": {"by the learned potential": 32, "by DFT, until clearly higher": 2}, "in_PBE0-D3(BJ)": {"bonds_to_the_centre": [{"ligand": "OH", "count": 1, "distances_Å": {"Al–O": 1.702}, "bond_order": 0.75, "relaxed_force_constant_N_per_m": 391, "ligand's_intrinsic_charge_e": -0.52}, {"ligand": "hfac", "count": 1, "binds": "by 2 of its 2 possible donor atoms", "distances_Å": {"Al–O": [1.837, 1.903]}, "sum_of_those_bonds'_orders": 0.85, "ligand's_intrinsic_charge_e": -0.43}, {"ligand": "hfac", "count": 1, "binds": "by 2 of its 2 possible donor atoms", "distances_Å": {"Al–O": [1.84, 1.923]}, "sum_of_those_bonds'_orders": 0.85, "ligand's_intrinsic_charge_e": -0.44}], "angles_degrees": {"O–Al–O": [86, 89, 93, 97, 113, 122, 125, 171]}, "centre's_charge_e": {"intrinsic": 1.4, "Bader": 2.58}, "dipole_moment_D": 1.84, "highest_filled_level_eV": -8.41, "orbital_gap_eV": 5.0, "zero_point_energy_kJ_per_mol": 397.1, "entropy_at_298_K_J_per_mol_K": 741, "strongest_harmonic_infrared_bands_[cm⁻¹,km/mol]": [[1211, 923], [1246, 1097], [1280, 1059], [1612, 568], [1713, 732]], "atoms_Å": "Al 0.000 0.000 0.000; O -0.781 -1.229 0.881; H -1.616 -1.076 1.315; F 2.338 2.371 2.994; C 2.973 2.239 1.833; F 4.272 2.087 2.082; F 2.812 3.364 1.137; C 2.395 1.056 1.050; O 1.162 1.182 0.791; C 3.208 0.004 0.688; C 2.658 -1.035 -0.070; C 3.558 -2.186 -0.548; F 4.803 -2.066 -0.088; F 3.605 -2.194 -1.878; F 3.071 -3.349 -0.134; O 1.472 -1.125 -0.436; H 4.250 -0.003 0.957; F -1.508 1.762 -4.659; C -0.719 0.923 -3.990; F -0.993 -0.315 -4.391; F 0.544 1.199 -4.306; C -0.914 1.038 -2.474; O -0.168 0.261 -1.814; C -1.833 1.930 -1.962; C -1.980 2.011 -0.576; C -3.003 2.986 0.027; F -3.881 2.317 0.770; F -2.382 3.872 0.801; F -3.672 3.650 -0.914; O -1.343 1.349 0.268; H -2.424 2.548 -2.616"}}, {"species": "Hhfac", "name": "hexafluoroacetylacetone (enol)", "formula": "C5H2F6O2", "smiles": "O=C(/C=C(\\O)C(F)(F)F)C(F)(F)F", "spin": "singlet"}], "run_times": ["search over shapes, conformers and spins, with the learned potential OrbMol-v2, 4 runs (3 to 43 atoms): 13 to 685 s each on 4 vCPUs (AMD EPYC, Intel Xeon).", "PBE0-D3(BJ) relaxations and vibrations, in the DFT code (43 atoms): 801 s on 32 vCPUs (AMD EPYC).", "single points in four functionals, with PBE0's charges and bond orders, in the DFT code, 2 runs (43 to 46 atoms): 412 to 582 s each on 32 vCPUs (AMD EPYC, Intel Xeon).", "PBE0-D3(BJ) relaxations and vibrations, in the DFT code (3 atoms): 7 s on 4 vCPUs (AMD EPYC).", "single points in four functionals, with PBE0's charges and bond orders, in the DFT code (3 atoms): 13 s on 4 vCPUs (AMD EPYC).", "PBE0-D3(BJ) relaxations and vibrations, in the DFT code (31 atoms): 2,763 s on 16 vCPUs (AMD EPYC).", "single points in four functionals, with PBE0's charges and bond orders, in the DFT code (31 atoms): 305 s on 16 vCPUs (AMD EPYC).", "PBE0-D3(BJ) relaxations and vibrations, in the DFT code (15 atoms): 81 s on 8 vCPUs (AMD EPYC).", "single points in four functionals, with PBE0's charges and bond orders, in the DFT code (15 atoms): 58 s on 8 vCPUs (AMD EPYC).", "search for the saddle point, with the learned potential OrbMol-v2 (46 atoms): 2,217 s on 4 vCPUs (AMD EPYC).", "PBE0-D3(BJ) saddle search and vibrations, in the DFT code (46 atoms): 1,319 s on 32 vCPUs (AMD EPYC)."]}